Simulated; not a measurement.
{"formula": "Hf3InCN", "space_group": "P-3m1", "property": "electric field gradients and quadrupole couplings", "method": {"name": "r²SCAN", "program": "dft", "known_error": "In our tests on 74 crystals, 83 quadrupole couplings of various elements lay typically 10% from the measured ones, and within 25% four times in five, though small ones can be far off."}, "notes": ["The gradients are for atoms at rest. Vzz is the tensor's principal value of largest size. A coupling is the size of eQVzz/h, for the isotope's tabulated quadrupole moment Q (Stone, IAEA, INDC(NDS)-0833, 2021). A site's number counts its element's sites in the structure's order.", "Spin–orbit coupling is left out, which can move the gradients at and beside Hf and In. In our tests it moved some heavy elements' by next to nothing, and Bi's in Bi₂Se₃ by over half."], "values": {"sites": {"Hf1": {"Vzz_1e21_V_per_m2": 1.84, "asymmetry": 0.0, "isotope": "177Hf", "quadrupole_coupling_size_MHz": 150, "highest_NQR_line_MHz": 32.2}, "Hf2": {"Vzz_1e21_V_per_m2": -0.89, "asymmetry": 0.0, "isotope": "177Hf", "quadrupole_coupling_size_MHz": 72.8, "highest_NQR_line_MHz": 15.6}, "Hf3": {"Vzz_1e21_V_per_m2": 9.35, "asymmetry": 0.0, "isotope": "177Hf", "quadrupole_coupling_size_MHz": 762, "highest_NQR_line_MHz": 163}, "Hf4": {"Vzz_1e21_V_per_m2": 15.7, "asymmetry": 0.0, "isotope": "177Hf", "quadrupole_coupling_size_MHz": 1277, "highest_NQR_line_MHz": 274}, "In": {"Vzz_1e21_V_per_m2": -23.5, "asymmetry": 0.0, "Vzz_axis": "along c", "isotope": "115In", "quadrupole_coupling_size_MHz": 439, "highest_NQR_line_MHz": 73.1}, "C": {"Vzz_1e21_V_per_m2": 0.63, "asymmetry": 0.0}, "N": {"Vzz_1e21_V_per_m2": -0.66, "asymmetry": 0.0, "isotope": "14N", "quadrupole_coupling_size_MHz": 0.324, "highest_NQR_line_MHz": 0.243}}}, "structure": {"cell": {"a": 3.276, "c": 19.932}, "sites": [["Hf", "1a", 0, 0, 0], ["Hf", "1b", 0, 0, 0.5], ["Hf", "2d", "1/3", "2/3", 0.126], ["Hf", "2d", "1/3", "2/3", 0.3724], ["In", "2c", 0, 0, 0.2476], ["C", "2d", "1/3", "2/3", 0.5697], ["N", "2d", "1/3", "2/3", 0.9361]], "relaxed_in": "r²SCAN", "starting_structure": "a calculated one from the Open Quantum Materials Database"}, "ground_state": {"method": "r²SCAN", "program": "dft", "energy_above_hull_meV_per_atom": 44, "magnetic_order": "none"}, "notes_on_the_results": {"notes": ["By Löwdin's projections, In's p orbital along the axis of Vzz holds 1.05 electrons, and the two across it 0.64 each on average. These counts move charge from anions to cations, so they compare only between sites with like neighbours, and to about 0.03 electron. In our tests such counts followed large changes of a gradient, but not always those of about 10%.", "At Hf1, Hf2, Hf3, Hf4, C and N, a coarser mesh of k-points may change the gradient by up to a quarter, or by 0.04 × 10²¹ V/m² where it is small."]}, "run_times": {"this_property": ["r²SCAN single point with electric field gradients (12 atoms, 1,444 k-points): 10 s on 16 vCPUs (AMD EPYC).", "r²SCAN single point with electric field gradients (12 atoms, 450 k-points): 50 s on 4 vCPUs (Intel Xeon).", "r²SCAN single point (12 atoms, 450 k-points): 59 s on 4 vCPUs (Intel Xeon).", "Together these used 9.9 vCPU-minutes."]}}